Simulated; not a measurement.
{"formula": "MgInAlSe4", "space_group": "I-4", "property": "dielectric response", "method": {"name": "r²SCAN perturbation theory for the field, and r²SCAN+rVV10 finite displacements for the vibrations, at 0 K", "program": "dft", "known_error": "In our tests against measurements, in r²SCAN, electronic permittivities of main-group and closed-shell compounds were typically 4% too high (65 crystals), and static ones under 20 were 4% off (85, mostly measured at room temperature)."}, "notes": ["The indices and the reflectance, at normal incidence, hold well below the gap and above the vibrations, and the polarisability is by Clausius and Mossotti's relation. A single permittivity is a mean over directions, and the single index and the reflectance follow from the mean electronic permittivity. The principal indices are listed lowest first, and the birefringence is their spread.", "Tensors have x along a and y in the plane of a and b, and a Born tensor is that of the atom at its site's listed position, with a row for each direction of the field.", "The listed frequencies are harmonic, at Γ and transverse, with each degenerate set given once. Stability away from Γ wasn't calculated.", "The static permittivity is for a cell that keeps its shape, so it leaves out any part from a piezoelectric strain.", "The remaining notes are on the crystal's structure and ground state.", "The gap in r²SCAN+rVV10 is typically 20 to 30% too narrow, by our tests."], "structure": {"cell": {"a": 5.88, "c": 10.892}, "sites": [["Mg", "2a", 0, 0, 0], ["In", "2b", 0, 0, 0.5], ["Al", "2c", 0, 0.5, 0.25], ["Se", "8g", 0.2483, 0.2485, 0.1409]], "relaxed_in": "r²SCAN+rVV10", "starting_structure": "a calculated one from the Alexandria database"}, "values": {"static_permittivity": 8.23, "electronic_permittivity": 5.4, "ionic_permittivity": 2.83, "refractive_index": 2.32, "principal_refractive_indices": [2.312, 2.312, 2.348], "birefringence": 0.036, "reflectance_below_the_gap": 0.159, "electronic_polarisability_Å3_per_formula_unit": 26.7, "static_permittivity_tensor": [[8.18, 0, 0], [0, 8.18, 0], [0, 0, 8.33]], "electronic_permittivity_tensor": [[5.34, 0, 0], [0, 5.34, 0], [0, 0, 5.51]], "born_charges_e": [{"site": "Mg", "mean": 2.01, "tensor": [[2.12, -0.27, 0], [0.27, 2.12, 0], [0, 0, 1.77]]}, {"site": "In", "mean": 2.77, "tensor": [[2.7, 0.41, 0], [-0.41, 2.7, 0], [0, 0, 2.91]]}, {"site": "Al", "mean": 2.42, "tensor": [[2.31, -0.56, 0], [0.56, 2.31, 0], [0, 0, 2.63]]}, {"site": "Se", "mean": -1.8, "tensor": [[-1.91, -0.15, 0.46], [-0.36, -1.65, -0.38], [0.54, -0.43, -1.83]]}], "infrared_active_frequencies_cm-1": [72, 85, 108, 128, 208, 218, 272, 289, 322, 370], "permittivity_that_each_adds": [0.49, 0.14, 0.11, 0.05, 0.36, 0.28, 0.56, 0.36, 0.11, 0.37], "other_optical_frequencies_cm-1": [128, 176, 204], "highest_polar_longitudinal_frequency_cm-1": 392}, "ground_state": {"method": "r²SCAN+rVV10", "program": "dft", "energy_above_hull_meV_per_atom": 4, "magnetic_order": "none"}, "notes_on_the_results": {"notes": ["Of the 2.83 that the ions add to the mean permittivity, 0.56 comes from the vibration at 272 cm⁻¹ (kinetic energy 81% Mg and 19% Se), 0.49 from that at 72 cm⁻¹ (73% Se and 22% In) and 0.37 from that at 370 cm⁻¹ (84% Al and 16% Se). The polar vibrations' mean frequency, weighted by what each adds and taken over inverse squares, is 135 cm⁻¹.", "The lowest optical vibration's kinetic energy is 73% Se and 22% In, and the highest one's 84% Al and 16% Se."]}, "run_times": {"this_property": ["r²SCAN+rVV10 finite-difference Γ-point phonons with their ground state (7 atoms, 75 k-points): 29 s on 16 vCPUs (AMD EPYC).", "r²SCAN DFPT permittivity and Born charges with their ground state (7 atoms, 75 k-points, further k-points of its own for the field's response): 21 s on 16 vCPUs (AMD EPYC).", "Together these used 13 vCPU-minutes."]}}